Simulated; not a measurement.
{"material": "amorphous Ge₃₅S₆₅", "family": "infrared chalcogenide glasses", "design": {"base": "S", "second": "Ge", "second_percent": 35, "third": null, "third_percent": 0, "fourth": null, "fourth_percent": 0}, "nominal_atomic_percent": {"Ge": 35.0, "S": 65.0}, "method": "One cell of this glass, which learned potentials quenched from the melt and DFT then relaxed. One cell's values scatter about the glass's. The melts were cooled under a load, which was chosen to bring six trial glasses near their measured densities. So fast a quench leaves more disorder than a real glass has, and the composition may really crystallise or unmix. VASP then calculated the cells in r²SCAN+rVV10 at one k-point, without spin. A cell counts as relaxed if no force is over 0.15 eV/Å. A learned potential proposes how the ions follow a strain or a field, and directions in which it slides are pinned. That can leave one cell's modulus a fifth too high. The moduli are Voigt's averages, an upper bound. Neighbours are counted within 0.4 Å of the sum of their covalent radii but not across four-membered rings, and their means are over the atoms. The mean bond length averages each kind of bond's median. The formation energy is from the elements' crystals and molecules, whose runs had their own cutoff and k-meshes, with no correction. The electrons' responses are plain r²SCAN's. The spectrum is of independent electrons on a finer mesh, with the empty bands raised by HSE06's shift. Tauc's line is fitted where α is 100,000 to 400,000 per cm. The index is at 1550 nm, from that spectrum alone. The index leaves out the defects' absorption, below the Tauc gap or under 0.25 eV in r²SCAN. A nearly gapless cell's index can be a fifth from the others'.", "check_against_measurements": {"summary": "Against measurements on chalcogenide films and glasses, this method's mean error, and its root-mean-square error in a change, were: density 3% low and 4% (32 cases, and 1 with no value); Young's modulus 14% low and 20% (32 cases); index 7% high and 11% (18 cases); dielectric constant κ 4% high and 24% (8 cases, and 2 with no value); Tauc gap 22% low and 29% (27 cases). Over amorphous materials of all sorts, they were 1% high and 2% for 50 bond lengths, and 1% high and 13% for 53 coordination numbers. Between like materials the Tauc gap did no better than predicting no change. There were too few cases to judge dielectric constant κ. No formation energy or thermal conductivity was compared.", "properties": {"density": {"bar": "met", "least_change_taken_as_resolved": "10%"}, "Young's modulus": {"bar": "missed, with an error in a change of 20%, against a bar of 13% and 44% for predicting no change", "least_change_taken_as_resolved": "22%"}, "refractive index": {"bar": "missed, with an error in a change of 11%, against a bar of 3.5% and 22% for predicting no change", "least_change_taken_as_resolved": "13%"}, "mean bond length": {"bar": "missed, with an error in a change of 2.7% among films, against a bar of 2% and 22% for predicting no change", "least_change_taken_as_resolved": "4%"}, "mean coordination number": {"bar": "missed, with an error in a change of 13% (15% among films), against a bar of 10% and 69% for predicting no change", "least_change_taken_as_resolved": "17%"}}, "failed": {"Tauc gap, between like materials": "an error in a change of 29%, against a bar of 9% and 24% for predicting no change"}}, "atoms_in_the_cell": {"Ge": 35, "S": 65}, "density_g_per_cm3": 2.802, "youngs_modulus_gpa": 20.236, "mean_coordination": 2.64, "mean_bond_length_angstrom": 2.237, "formation_energy_ev_per_atom": -0.273, "static_dielectric_constant": 7.023, "refractive_index": 2.157, "tauc_gap_ev": 2.337, "bulk_modulus_gpa": 14.495, "shear_modulus_gpa": 7.984, "electronic_dielectric_constant": 4.668, "hse06_gap_between_levels_at_gamma_ev": 2.081, "failures": [], "structure_from_the_learned_potential": {"cubic_cell_side_angstrom": 13.929, "positions_angstrom": {"Ge": [[10.875, 3.3, 6.734], [7.637, 0.944, 4.046], [3.816, 2.689, 7.008], [10.302, 4.449, 1.588], [1.314, 12.128, 6.919], [7.445, 6.85, 0.8], [11.703, 11.057, 11.756], [6.459, 0.541, 11.0], [4.701, 6.087, 7.975], [9.236, 4.797, 4.745], [2.103, 0.283, 2.044], [6.085, 4.255, 9.93], [5.974, 0.847, 0.68], [10.346, 10.587, 4.56], [9.305, 8.134, 5.771], [4.237, 13.868, 8.014], [8.924, 8.973, 11.789], [10.264, 13.839, 5.508], [1.832, 2.998, 13.608], [13.565, 4.982, 8.132], [12.848, 11.624, 1.392], [2.895, 3.758, 2.621], [13.897, 12.01, 10.124], [9.305, 1.274, 12.754], [9.462, 13.157, 1.936], [2.418, 4.484, 5.959], [11.073, 6.649, 13.191], [3.775, 9.101, 0.169], [0.967, 7.174, 9.677], [4.203, 5.56, 0.016], [2.299, 9.487, 11.063], [3.711, 11.032, 2.295], [7.818, 7.141, 8.876], [1.014, 10.769, 4.367], [12.292, 3.286, 13.053]], "S": [[11.774, 6.005, 2.304], [1.055, 4.095, 1.436], [2.545, 8.633, 9.018], [7.846, 2.274, 0.064], [3.069, 9.941, 4.124], [13.541, 9.933, 2.887], [2.909, 5.44, 4.057], [2.269, 10.692, 0.619], [11.295, 7.692, 1.249], [0.538, 10.095, 6.459], [2.812, 6.456, 6.967], [0.776, 7.982, 11.747], [9.509, 11.082, 11.406], [11.528, 12.04, 5.716], [5.812, 13.34, 12.752], [10.727, 2.618, 11.66], [5.644, 3.996, 7.578], [0.151, 2.175, 12.393], [10.365, 13.515, 13.877], [5.464, 2.584, 11.199], [2.771, 1.891, 3.699], [4.14, 13.154, 2.602], [12.463, 10.056, 13.593], [3.062, 1.225, 0.077], [12.546, 13.114, 11.521], [8.139, 5.066, 9.781], [10.177, 0.826, 3.413], [1.916, 11.672, 11.163], [8.67, 3.438, 6.436], [11.436, 4.72, 5.082], [1.141, 4.924, 9.761], [8.646, 0.55, 10.74], [6.067, 13.302, 9.13], [2.914, 1.62, 8.729], [4.63, 5.922, 10.165], [12.654, 10.202, 9.882], [0.119, 13.332, 8.342], [13.296, 7.193, 8.097], [1.103, 12.98, 4.863], [12.866, 5.424, 12.751], [2.944, 4.511, 12.403], [11.654, 3.981, 8.704], [11.625, 2.724, 1.185], [5.433, 9.87, 1.454], [11.61, 1.212, 6.703], [4.806, 0.948, 6.068], [6.22, 7.528, 7.335], [8.579, 3.86, 2.839], [7.24, 8.67, 10.348], [8.148, 13.543, 5.92], [3.414, 11.852, 7.634], [8.327, 10.113, 5.401], [9.77, 7.506, 7.864], [4.306, 9.199, 11.957], [8.282, 8.87, 13.867], [7.31, 13.119, 2.296], [6.035, 6.274, 12.95], [11.282, 8.6, 4.848], [0.321, 3.848, 6.316], [2.924, 7.18, 0.906], [10.66, 7.635, 11.271], [4.843, 4.094, 1.565], [9.318, 5.295, 13.667], [8.142, 6.697, 4.553], [10.358, 11.113, 2.319]]}}, "structure_relaxed_by_dft": {"cubic_cell_side_angstrom": 13.996, "positions_angstrom": {"Ge": [[10.911, 3.335, 6.748], [7.643, 0.943, 3.995], [3.785, 2.681, 7.089], [10.32, 4.476, 1.59], [1.313, 12.185, 6.928], [7.487, 6.859, 0.774], [11.765, 11.096, 11.824], [6.491, 0.567, 11.119], [4.738, 6.095, 8.023], [9.286, 4.833, 4.75], [2.167, 0.325, 2.091], [6.096, 4.284, 10.015], [6.029, 0.884, 0.735], [10.401, 10.657, 4.56], [9.383, 8.185, 5.796], [4.203, 13.939, 8.15], [8.985, 8.997, 11.81], [10.296, 13.923, 5.494], [1.857, 3.038, 13.693], [13.636, 5.017, 8.152], [12.884, 11.663, 1.388], [2.976, 3.786, 2.633], [13.948, 12.047, 10.154], [9.373, 1.282, 12.822], [9.496, 13.214, 1.916], [2.453, 4.496, 5.993], [11.098, 6.694, 13.283], [3.786, 9.147, 0.156], [0.957, 7.194, 9.732], [4.206, 5.607, 13.996], [2.297, 9.508, 11.106], [3.742, 11.084, 2.29], [7.876, 7.136, 8.898], [1.021, 10.824, 4.363], [12.358, 3.335, 13.149]], "S": [[11.794, 6.045, 2.289], [1.103, 4.121, 1.486], [2.536, 8.652, 9.056], [7.912, 2.27, 0.085], [3.079, 9.99, 4.12], [13.617, 9.976, 2.881], [3.022, 5.451, 4.102], [2.285, 10.746, 0.616], [11.242, 7.728, 1.291], [0.551, 10.141, 6.458], [2.839, 6.465, 7.019], [0.775, 8.004, 11.805], [9.564, 11.12, 11.456], [11.61, 12.146, 5.649], [5.861, 13.424, 12.88], [10.816, 2.624, 11.741], [5.642, 3.994, 7.661], [0.152, 2.207, 12.509], [10.436, 13.58, 13.939], [5.48, 2.614, 11.302], [2.956, 1.927, 3.734], [4.212, 13.195, 2.611], [12.512, 10.092, 13.658], [3.104, 1.275, 0.085], [12.605, 13.161, 11.56], [8.169, 5.066, 9.84], [10.156, 0.857, 3.399], [1.913, 11.701, 11.189], [8.702, 3.515, 6.471], [11.494, 4.725, 5.07], [1.129, 4.939, 9.806], [8.677, 0.574, 10.804], [5.992, 13.326, 9.312], [2.883, 1.641, 8.843], [4.669, 5.988, 10.221], [12.711, 10.223, 9.944], [0.071, 13.355, 8.352], [13.352, 7.229, 8.15], [1.114, 13.042, 4.859], [12.917, 5.481, 12.856], [2.937, 4.56, 12.456], [11.723, 4.011, 8.717], [11.691, 2.768, 1.215], [5.46, 9.912, 1.435], [11.613, 1.23, 6.738], [4.788, 0.921, 6.194], [6.286, 7.503, 7.344], [8.598, 3.864, 2.857], [7.307, 8.698, 10.35], [8.18, 13.641, 5.914], [3.392, 11.918, 7.721], [8.404, 10.178, 5.461], [9.839, 7.489, 7.877], [4.31, 9.219, 12.003], [8.342, 8.869, 13.896], [7.341, 13.139, 2.262], [6.04, 6.336, 13.001], [11.365, 8.676, 4.863], [0.325, 3.902, 6.315], [2.92, 7.223, 0.894], [10.715, 7.644, 11.319], [4.896, 4.14, 1.528], [9.353, 5.288, 13.703], [8.258, 6.767, 4.502], [10.373, 11.152, 2.31]]}}, "run_times": ["melt and quench on a learned NEP in LAMMPS, and an anneal on PET-MAD-S 1.6, 6 runs (100 atoms): 862 to 2,202 s each on 4 vCPUs (AMD EPYC, Intel Xeon).", "r²SCAN+rVV10 relaxation in VASP, 6 runs (100 atoms): 244 to 1,373 s each on 16 vCPUs (AMD EPYC, Intel Xeon).", "r²SCAN response to a field in VASP, 4 runs (100 atoms): 1,299 to 2,143 s each on 16 vCPUs (AMD EPYC, Intel Xeon).", "r²SCAN+rVV10 force constants in VASP, 4 runs (100 atoms): 427 to 1,240 s each on 16 vCPUs (AMD EPYC, Intel Xeon).", "r²SCAN+rVV10 elastic constants in VASP, 6 runs (100 atoms): 688 to 1,077 s each on 16 vCPUs (AMD EPYC, Intel Xeon).", "HSE06 levels in VASP, 4 runs (100 atoms): 141 to 526 s each on 16 vCPUs (AMD EPYC, Intel Xeon).", "r²SCAN optical spectrum in VASP, 4 runs (100 atoms): 365 to 1,320 s each on 16 vCPUs (AMD EPYC, Intel Xeon)."]}